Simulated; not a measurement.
{"formula": "KBN2H6", "space_group": "P2_1", "property": "electric field gradients and quadrupole couplings", "method": {"name": "r²SCAN+rVV10", "program": "dft", "known_error": "In our tests on 74 crystals, 83 quadrupole couplings of various elements lay typically 10% from the measured ones, and within 25% four times in five, though small ones can be far off."}, "notes": ["The gradients are for atoms at rest. Vzz is the tensor's principal value of largest size. A coupling is the size of eQVzz/h, for the isotope's tabulated quadrupole moment Q (Stone, IAEA, INDC(NDS)-0833, 2021). A site's number counts its element's sites in the structure's order.", "Our tests had no ²H, and no ¹⁴N in a molecule. Where water or a CH₃, NH₃ or NH₄ group turns, a measured coupling is an average, and can be far smaller.", "The remaining notes are on the crystal's structure and ground state.", "The gap in r²SCAN+rVV10 is typically 20 to 30% too narrow, by our tests."], "caution": "Some of these results are doubtful; see the notes after them.", "structure": {"cell": {"a": 5.607, "b": 6.34, "c": 5.451, "beta": 109.53}, "sites": [["K", "2a", 0.23, 0, 0.1297], ["B", "2a", 0.3913, 0.5028, 0.2089], ["N", "2a", 0.0598, 0.6345, 0.3695], ["N", "2a", 0.1866, 0.446, 0.3259], ["H", "2a", 0.1036, 0.0911, 0.6015], ["H", "2a", 0.1679, 0.7065, 0.5377], ["H", "2a", 0.26, 0.3681, 0.4984], ["H", "2a", 0.2959, 0.5616, -0.0193], ["H", "2a", 0.4743, 0.8484, 0.7847], ["H", "2a", 0.4688, 0.1484, 0.6714]], "relaxed_in": "r²SCAN+rVV10", "starting_structure": "a calculated one from the Materials Cloud three-dimensional crystals database, as copied in the data set Massive Atomic Diversity"}, "values": {"sites": {"K": {"Vzz_1e21_V_per_m2": 1.31, "asymmetry": 0.92, "isotope": "39K", "quadrupole_coupling_size_MHz": 1.92, "highest_NQR_line_MHz": 1.08}, "B": {"Vzz_1e21_V_per_m2": 0.36, "asymmetry": 0.59, "Vzz_axis": "at 78° to the line to its nearest atom, an H", "isotope": "11B", "quadrupole_coupling_size_MHz": 0.349, "highest_NQR_line_MHz": 0.184}, "N1": {"Vzz_1e21_V_per_m2": -10.6, "asymmetry": 0.59, "isotope": "14N", "quadrupole_coupling_size_MHz": 5.22, "highest_NQR_line_MHz": 4.68}, "N2": {"Vzz_1e21_V_per_m2": -11.0, "asymmetry": 0.93, "isotope": "14N", "quadrupole_coupling_size_MHz": 5.43, "highest_NQR_line_MHz": 5.34}, "H1": {"Vzz_1e21_V_per_m2": 3.48, "asymmetry": 0.16, "isotope": "2H", "quadrupole_coupling_size_MHz": 0.24, "highest_NQR_line_MHz": 0.19}, "H2": {"Vzz_1e21_V_per_m2": 3.39, "asymmetry": 0.14, "isotope": "2H", "quadrupole_coupling_size_MHz": 0.235, "highest_NQR_line_MHz": 0.184}, "H3": {"Vzz_1e21_V_per_m2": 3.49, "asymmetry": 0.15, "isotope": "2H", "quadrupole_coupling_size_MHz": 0.241, "highest_NQR_line_MHz": 0.19}, "H4": {"Vzz_1e21_V_per_m2": 1.69, "asymmetry": 0.09, "isotope": "2H", "quadrupole_coupling_size_MHz": 0.116, "highest_NQR_line_MHz": 0.09}, "H5": {"Vzz_1e21_V_per_m2": 1.75, "asymmetry": 0.09, "isotope": "2H", "quadrupole_coupling_size_MHz": 0.121, "highest_NQR_line_MHz": 0.094}, "H6": {"Vzz_1e21_V_per_m2": 1.68, "asymmetry": 0.03, "isotope": "2H", "quadrupole_coupling_size_MHz": 0.116, "highest_NQR_line_MHz": 0.088}}}, "ground_state": {"method": "r²SCAN+rVV10", "program": "dft", "energy_above_hull_meV_per_atom": 211, "magnetic_order": "none"}, "notes_on_the_results": {"notes": ["By Löwdin's projections, B's p orbital along the axis of Vzz holds 0.74 electrons, and the two across it 0.92 each on average. These counts move charge from anions to cations, so they compare only between sites with like neighbours, and to about 0.03 electron. In our tests an imbalance of under 0.2 electron followed the gradient poorly.", "Where the asymmetry is near 1, Vzz's sign and axis say little.", "The remaining notes are on the crystal's structure and ground state.", "The crystal's relaxation moved far from the starting structure.", "The crystal's strongest bonds, judged by their lengths, formed layers before its relaxation, and now form a three-dimensional network."]}, "run_times": {"this_property": ["r²SCAN+rVV10 single point with electric field gradients (20 atoms, 192 k-points): 8 s on 16 vCPUs (AMD EPYC).", "r²SCAN+rVV10 single point (20 atoms, 192 k-points): 12 s on 16 vCPUs (AMD EPYC).", "Together these used 5.3 vCPU-minutes."]}}